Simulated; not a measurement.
{"material": "amorphous Hf₄₃La₃₈Al₁₉ oxynitride with 26% N", "family": "amorphous high-κ oxides", "design": {"base": "Hf", "second": "La", "second_percent": 38, "third": "Al", "third_percent": 19, "fourth": null, "fourth_percent": 0, "nitrogen": 26}, "nominal_atomic_percent": {"Al": 7.55, "Hf": 17.08, "La": 15.09, "N": 15.67, "O": 44.61}, "method": "One cell of this glass, which learned potentials quenched from the melt and DFT then relaxed. One cell's values scatter about the glass's. Springs kept the hot anions from pairing. So fast a quench leaves more disorder than a real glass has, and the composition may really crystallise or unmix. VASP then calculated the cells in r²SCAN+rVV10 at one k-point, without spin. A cell counts as relaxed if no force is over 0.15 eV/Å. A learned potential proposes how the ions follow a strain or a field, and directions in which it slides are pinned. That can leave one cell's modulus a fifth too high. The moduli are Voigt's averages, an upper bound. Neighbours are counted within 1.32 times the cation's usual distance to its three nearest anions, and their means are over the cations. The mean bond length averages each kind of bond's median. The formation energy is from the elements' crystals and molecules, whose runs had their own cutoff and k-meshes, with no correction. The electrons' responses are plain r²SCAN's. The spectrum is of independent electrons on a finer mesh, with the empty bands raised by HSE06's shift. Tauc's line is fitted where α is 30,000 to 200,000 per cm, and no gap is given where it ends well below the cells' lowest transitions. The index is at 633 nm, from ε∞ in a finite field, with that spectrum's dispersion.", "check_against_measurements": {"summary": "Against measurements on dense films and bulk glasses of oxides and oxynitrides, this method's mean error, and its root-mean-square error in a change, were: density 1% low and 5% (45 cases); Young's modulus 18% low and 21% (29 cases); index 1% high and 3% (34 cases); dielectric constant κ 3% low and 37% (76 cases); Tauc gap 13% low and 23% (31 cases, and 1 with no value). Over amorphous materials of all sorts, they were 1% high and 2% for 50 bond lengths, and 1% high and 13% for 53 coordination numbers. No formation energy or thermal conductivity was compared.", "properties": {"density": {"bar": "met", "least_change_taken_as_resolved": "12%"}, "Young's modulus": {"bar": "missed, with an error in a change of 21% (23% among films), against a bar of 11% and 64% for predicting no change", "least_change_taken_as_resolved": "26%"}, "refractive index": {"bar": "missed, with an error in a change of 4.1% among films, against a bar of 3.5% and 19% for predicting no change", "least_change_taken_as_resolved": "7%"}, "dielectric constant κ": {"bar": "missed, with an error in a change of 37% (45% among films), against a bar of 15% and 90% for predicting no change", "least_change_taken_as_resolved": "57%"}, "Tauc gap": {"bar": "missed, with an error in a change of 23%, against a bar of 9% and 39% for predicting no change", "least_change_taken_as_resolved": "26%"}, "mean bond length": {"bar": "missed, with an error in a change of 2.7% among films, against a bar of 2% and 22% for predicting no change", "least_change_taken_as_resolved": "4%"}, "mean coordination number": {"bar": "missed, with an error in a change of 13% (15% among films), against a bar of 10% and 69% for predicting no change", "least_change_taken_as_resolved": "17%"}}}, "known_limit": "In the comparison with measurements, five of nine films with much La or Zr had a calculated κ of 1.6 to 1.8 times the measured one, though two of LaLuO₃ had a third too little. So a rise in κ that comes from adding either may not be real.", "atoms_in_the_cell": {"Al": 7, "Hf": 18, "La": 15, "N": 16, "O": 45}, "density_g_per_cm3": 7.383, "youngs_modulus_gpa": 124.8, "mean_coordination": 5.85, "mean_bond_length_angstrom": 2.25, "formation_energy_ev_per_atom": -3.104, "static_dielectric_constant": 20.844, "refractive_index": 2.193, "tauc_gap_ev": 3.742, "bulk_modulus_gpa": 116.168, "shear_modulus_gpa": 47.239, "electronic_dielectric_constant": 4.603, "hse06_gap_between_levels_at_gamma_ev": 3.743, "failures": [], "structure_from_the_learned_potential": {"cubic_cell_side_angstrom": 11.321, "positions_angstrom": {"Al": [[3.37, 4.631, 7.675], [10.592, 8.767, 3.589], [8.842, 3.327, 6.21], [7.331, 8.336, 3.942], [8.625, 8.154, 1.106], [0.521, 7.424, 1.179], [3.339, 1.759, 8.536]], "Hf": [[2.953, 6.393, 11.027], [9.165, 7.678, 6.255], [6.789, 11.117, 1.72], [7.661, 5.414, 0.36], [10.054, 2.433, 2.76], [4.421, 10.611, 8.596], [9.654, 8.221, 9.556], [0.88, 1.594, 10.393], [7.715, 5.633, 8.58], [1.23, 9.349, 10.155], [4.122, 8.697, 2.175], [6.143, 8.583, 11.044], [4.486, 5.611, 2.333], [3.656, 3.386, 4.681], [9.281, 3.018, 10.717], [1.326, 0.31, 3.43], [6.282, 5.575, 5.739], [6.775, 9.169, 7.48]], "La": [[6.673, 2.812, 3.164], [0.144, 5.265, 8.867], [3.608, 0.449, 0.772], [5.026, 3.312, 10.876], [0.636, 2.163, 6.283], [0.759, 9.776, 6.837], [1.52, 6.204, 4.707], [4.428, 11.137, 4.964], [1.522, 3.841, 1.516], [10.205, 10.783, 0.838], [6.238, 2.107, 7.528], [8.964, 11.192, 5.008], [9.057, 0.201, 8.616], [3.71, 7.648, 7.684], [9.471, 5.57, 3.456]], "N": [[5.402, 4.678, 4.104], [7.913, 9.789, 0.548], [2.574, 9.661, 8.715], [5.181, 10.063, 0.942], [2.746, 5.748, 9.059], [7.935, 7.323, 10.646], [4.739, 7.28, 0.7], [5.531, 8.917, 9.183], [8.785, 9.132, 7.914], [10.678, 10.027, 9.739], [8.869, 3.709, 1.279], [3.549, 4.785, 0.71], [10.373, 9.045, 5.345], [4.346, 0.892, 9.824], [7.441, 4.361, 6.904], [2.416, 3.955, 6.216]], "O": [[10.352, 8.194, 0.593], [8.053, 6.653, 1.893], [1.784, 11.234, 5.296], [6.568, 11.281, 3.691], [0.296, 7.547, 9.447], [8.708, 0.898, 2.34], [9.079, 4.892, 9.985], [5.823, 1.555, 1.293], [8.852, 8.776, 2.981], [3.261, 7.129, 3.114], [2.719, 1.883, 3.579], [4.199, 3.292, 8.472], [3.922, 0.79, 7.162], [7.57, 9.18, 5.488], [6.879, 7.041, 7.286], [8.791, 3.348, 4.366], [1.41, 11.11, 11.264], [4.845, 9.522, 6.595], [10.397, 6.249, 5.428], [0.284, 1.577, 1.729], [10.352, 3.583, 7.076], [2.847, 4.632, 3.315], [5.723, 8.48, 3.338], [0.057, 10.135, 2.821], [2.474, 2.372, 11.256], [0.01, 3.463, 10.443], [1.984, 7.773, 6.204], [5.219, 2.105, 5.109], [9.516, 6.603, 8.079], [3.014, 10.421, 2.848], [10.165, 1.199, 10.584], [1.577, 1.75, 8.542], [10.908, 1.278, 4.257], [0.083, 7.306, 2.907], [7.795, 2.277, 9.579], [6.618, 11.16, 7.86], [10.597, 0.283, 6.913], [6.146, 4.555, 1.421], [4.588, 5.601, 6.786], [7.726, 6.762, 4.753], [8.262, 1.654, 6.431], [6.432, 4.996, 9.992], [1.963, 8.295, 0.521], [1.016, 5.914, 0.445], [11.219, 4.063, 3.232]]}}, "structure_relaxed_by_dft": {"cubic_cell_side_angstrom": 11.308, "positions_angstrom": {"Al": [[3.37, 4.63, 7.658], [10.579, 8.756, 3.573], [8.828, 3.319, 6.205], [7.322, 8.326, 3.921], [8.617, 8.14, 1.076], [0.531, 7.419, 1.185], [3.327, 1.757, 8.523]], "Hf": [[2.943, 6.369, 11.007], [9.143, 7.669, 6.241], [6.779, 11.089, 1.716], [7.651, 5.392, 0.371], [10.048, 2.439, 2.771], [4.43, 10.605, 8.603], [9.652, 8.209, 9.544], [0.881, 1.592, 10.384], [7.711, 5.643, 8.582], [1.229, 9.335, 10.172], [4.088, 8.683, 2.156], [6.125, 8.562, 11.021], [4.493, 5.607, 2.34], [3.657, 3.387, 4.671], [9.276, 3.027, 10.702], [1.322, 0.306, 3.417], [6.279, 5.587, 5.733], [6.767, 9.157, 7.462]], "La": [[6.692, 2.794, 3.152], [0.16, 5.258, 8.837], [3.604, 0.453, 0.786], [5.02, 3.294, 10.847], [0.633, 2.149, 6.263], [0.742, 9.767, 6.851], [1.512, 6.186, 4.704], [4.414, 11.13, 4.962], [1.528, 3.833, 1.512], [10.176, 10.781, 0.848], [6.228, 2.109, 7.521], [8.955, 11.166, 4.982], [9.045, 0.21, 8.605], [3.691, 7.651, 7.68], [9.475, 5.571, 3.455]], "N": [[5.398, 4.666, 4.111], [7.912, 9.782, 0.532], [2.564, 9.643, 8.721], [5.167, 10.042, 0.925], [2.727, 5.729, 9.047], [7.936, 7.319, 10.625], [4.728, 7.266, 0.685], [5.5, 8.87, 9.156], [8.782, 9.126, 7.891], [10.677, 10.021, 9.712], [8.861, 3.714, 1.295], [3.561, 4.774, 0.698], [10.349, 9.043, 5.329], [4.341, 0.908, 9.816], [7.437, 4.369, 6.892], [2.404, 3.972, 6.196]], "O": [[10.355, 8.194, 0.589], [8.052, 6.651, 1.884], [1.778, 11.21, 5.285], [6.548, 11.254, 3.687], [0.307, 7.535, 9.469], [8.684, 0.908, 2.35], [9.07, 4.901, 9.992], [5.817, 1.548, 1.293], [8.838, 8.78, 2.969], [3.251, 7.119, 3.121], [2.711, 1.887, 3.572], [4.194, 3.286, 8.444], [3.92, 0.786, 7.159], [7.552, 9.155, 5.477], [6.891, 7.038, 7.267], [8.791, 3.347, 4.363], [1.395, 11.099, 11.266], [4.84, 9.506, 6.576], [10.394, 6.243, 5.431], [0.276, 1.575, 1.732], [10.34, 3.563, 7.086], [2.861, 4.627, 3.304], [5.715, 8.449, 3.306], [0.061, 10.12, 2.81], [2.479, 2.359, 11.242], [0.017, 3.461, 10.437], [1.941, 7.738, 6.236], [5.208, 2.098, 5.106], [9.513, 6.6, 8.073], [3.008, 10.419, 2.836], [10.15, 1.201, 10.567], [1.569, 1.762, 8.528], [10.892, 1.268, 4.255], [0.074, 7.291, 2.903], [7.779, 2.304, 9.566], [6.596, 11.137, 7.895], [10.579, 0.295, 6.902], [6.141, 4.544, 1.441], [4.594, 5.607, 6.795], [7.727, 6.757, 4.736], [8.24, 1.644, 6.41], [6.42, 5.0, 9.986], [1.988, 8.287, 0.557], [1.021, 5.907, 0.451], [11.22, 4.057, 3.241]]}}, "run_times": ["melt and quench on the learned potential PET-MAD-S 1.6 (with VASP's single points, to correct its pressure), 6 runs (96 to 103 atoms): 8,322 to 11,858 s each on 4 vCPUs (AMD EPYC, Intel Xeon).", "r²SCAN+rVV10 relaxation in VASP, 6 runs (96 to 103 atoms): 861 to 6,516 s each on 16 vCPUs (AMD EPYC, Intel Xeon).", "r²SCAN response to a field in VASP, 4 runs (96 to 103 atoms): 2,026 to 4,281 s each on 16 vCPUs (AMD EPYC, Intel Xeon).", "r²SCAN+rVV10 force constants in VASP, 4 runs (96 to 103 atoms): 812 to 2,646 s each on 16 vCPUs (Intel Xeon).", "r²SCAN+rVV10 elastic constants in VASP, 6 runs (96 to 103 atoms): 2,037 to 4,847 s each on 16 vCPUs (AMD EPYC, Intel Xeon).", "HSE06 levels in VASP, 4 runs (96 to 103 atoms): 358 to 642 s each on 16 vCPUs (AMD EPYC, Intel Xeon).", "r²SCAN optical spectrum in VASP, 4 runs (96 to 103 atoms): 675 to 2,762 s each on 16 vCPUs (AMD EPYC, Intel Xeon)."]}